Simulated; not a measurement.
{"formula": "Hf4Ti2Al3N3", "space_group": "C2/c", "property": "electric field gradients and quadrupole couplings", "method": {"name": "r²SCAN", "program": "dft", "known_error": "In our tests on 74 crystals, 83 quadrupole couplings of various elements lay typically 10% from the measured ones, and within 25% four times in five, though small ones can be far off."}, "notes": ["The gradients are for atoms at rest. Vzz is the tensor's principal value of largest size. A coupling is the size of eQVzz/h, for the isotope's tabulated quadrupole moment Q (Stone, IAEA, INDC(NDS)-0833, 2021). A site's number counts its element's sites in the structure's order.", "Spin–orbit coupling is left out, which can move the gradients at and beside Hf. In our tests it moved some heavy elements' by next to nothing, and Bi's in Bi₂Se₃ by over half."], "values": {"sites": {"Hf1": {"Vzz_1e21_V_per_m2": 7.89, "asymmetry": 0.07, "isotope": "177Hf", "quadrupole_coupling_size_MHz": 643, "highest_NQR_line_MHz": 138}, "Hf2": {"Vzz_1e21_V_per_m2": 7.76, "asymmetry": 0.07, "isotope": "177Hf", "quadrupole_coupling_size_MHz": 632, "highest_NQR_line_MHz": 135}, "Ti": {"Vzz_1e21_V_per_m2": 1.03, "asymmetry": 0.26, "isotope": "49Ti", "quadrupole_coupling_size_MHz": 6.16, "highest_NQR_line_MHz": 1.31}, "Al1": {"Vzz_1e21_V_per_m2": -4.24, "asymmetry": 0.3, "Vzz_axis": "at 90° to its shortest bond (to Al)", "isotope": "27Al", "quadrupole_coupling_size_MHz": 15.0, "highest_NQR_line_MHz": 4.43}, "Al2": {"Vzz_1e21_V_per_m2": -4.23, "asymmetry": 0.3, "Vzz_axis": "at 90° to its shortest bond (to Al)", "isotope": "27Al", "quadrupole_coupling_size_MHz": 15.0, "highest_NQR_line_MHz": 4.43}, "N1": {"Vzz_1e21_V_per_m2": 0.25, "asymmetry": 0.07, "isotope": "14N", "quadrupole_coupling_size_MHz": 0.121, "highest_NQR_line_MHz": 0.093}, "N2": {"Vzz_1e21_V_per_m2": -0.1, "asymmetry": 0.14, "isotope": "14N", "quadrupole_coupling_size_MHz": 0.049, "highest_NQR_line_MHz": 0.038}}}, "structure": {"cell": {"a": 9.362, "b": 5.406, "c": 14.34, "beta": 102.56}, "sites": [["Hf", "8f", 0.114, 0.0832, 0.0918], ["Hf", "8f", 0.2193, 0.0833, 0.4081], ["Ti", "8f", 0.0559, 0.4168, 0.9177], ["Al", "4e", 0, 0.8884, 0.25], ["Al", "8f", 0.1526, 0.4306, 0.2498], ["N", "4c", 0.25, 0.25, 0], ["N", "8f", 0.0825, 0.2524, 0.5]], "relaxed_in": "r²SCAN", "starting_structure": "a calculated one from the Open Quantum Materials Database"}, "ground_state": {"method": "r²SCAN", "program": "dft", "energy_above_hull_meV_per_atom": 34, "magnetic_order": "none"}, "notes_on_the_results": {"notes": ["By Löwdin's projections, Al1's p orbital along the axis of Vzz holds 1.03 electrons, and the two across it 0.68 each on average; Al2's p orbital along the axis of Vzz holds 1.03 electrons, and the two across it 0.68 each on average. These counts move charge from anions to cations, so they compare only between sites with like neighbours, and to about 0.03 electron. In our tests such counts followed large changes of a gradient, but not always those of about 10%.", "At Hf1, Hf2, Ti, N1 and N2, a coarser mesh of k-points may change the gradient by up to a quarter, or by 0.04 × 10²¹ V/m² where it is small."]}, "run_times": {"this_property": ["r²SCAN single point with electric field gradients, 2 runs (24 atoms): 26 s (243 k-points) and 47 s (576 k-points) on 16 vCPUs (AMD EPYC).", "r²SCAN single point (24 atoms, 243 k-points): 26 s on 16 vCPUs (AMD EPYC).", "Together these used 26 vCPU-minutes."]}}